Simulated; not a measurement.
{"formula": "CoRuRh2", "space_group": "P4/mmm", "property": "magnetic moments under pressure", "method": {"name": "r²SCAN, from cells of slightly less and more volume with the shape and atoms relaxed, at 0 K", "program": "dft", "known_error": "In our tests of r²SCAN on three strongly magnetic metals, the net moment's fall with pressure was within 12% of the measured one in two of them, but three times too small in YFe₂, and in 29 crystals whose d ln m/d ln V was 1 or more, another meta-GGA found no magnetic order in half, and typically differed by a factor of two in the rest."}, "notes": ["The remaining notes are on the crystal's structure and ground state.", "r²SCAN puts the magnetic metals Cr, Fe and Co too low in energy beside many of their compounds, so one that has been made can seem unstable, most of all where that element is among its competing phases.", "r²SCAN can give a metal moments that are too large, or that the real one lacks, and can choose the wrong order."], "values": {"log_moment_slope_with_log_volume": 0.42, "hydrostatic_bulk_modulus_GPa": 254}, "structure": {"cell": {"a": 2.676, "c": 7.341}, "sites": [["Co", "1a", 0, 0, 0], ["Ru", "1b", 0, 0, 0.5], ["Rh", "2h", 0.5, 0.5, 0.244]], "relaxed_in": "r²SCAN", "starting_structure": "a calculated one from the Alexandria database"}, "ground_state": {"method": "r²SCAN", "program": "dft", "energy_above_hull_meV_per_atom": 67, "magnetic_order": "ferromagnetic"}, "notes_on_the_results": {"notes": ["With 2% less and more volume (steps of 0.02 in ln V), and the shape and atoms relaxed, in the same magnetic order, the pressure changes by +5.34 and −4.83 GPa, which is a bulk modulus of 254 GPa. Each 1% of volume changes a by 0.31% and c by 0.37%.", "The integral of the spin density's size, which is 0.81 μB per atom, changes by −0.92% when squeezed and by +0.76% when stretched, so d ln m/d ln V is 0.42. The net moment changes by −0.036 and +0.031 μB per formula unit."]}, "run_times": {"this_property": ["r²SCAN relaxation in a fixed cell, 5 runs (4 atoms, 3,888 k-points, spin-polarised): from 22 s (1 step) to 43 s (3 steps) on 16 vCPUs (Intel Xeon), summing to 2.5 min."]}}